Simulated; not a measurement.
{"formula": "Ba2CuTaO6", "space_group": "Fm-3m", "property": "electronic permittivity and Born charges", "method": {"name": "HSE06 perturbation theory, with the ions held, on the structure from r²SCAN, in its magnetic order and averaged over that order's domains", "program": "dft", "known_error": "In our tests of HSE06 on 15 magnetic insulators, beside four in which it gave no value or didn't finish, the electronic permittivity was typically 6% from the measured one, and no crystal's mean error was much over 10%, except in two compounds of Eu, whose values were 20 and 51% too high."}, "notes": ["The indices and the reflectance, at normal incidence, hold well below the gap and above the vibrations, and the polarisability is by Clausius and Mossotti's relation.", "Tensors have x along a and y in the plane of a and b, and a Born tensor is that of the atom at its site's listed position, with a row for each direction of the field.", "The structure's stability wasn't tested in HSE06.", "The values leave out spin–orbit coupling.", "The remaining notes are on the crystal's structure and ground state.", "r²SCAN can choose the wrong magnetic order, or give one to a crystal that really has none."], "caution": "Some of these results are doubtful; see the notes after them.", "structure": {"cell": {"a": 8.064}, "sites": [["Ba", "8c", 0.25, 0.25, 0.25], ["Cu", "4a", 0, 0, 0], ["Ta", "4b", 0.5, 0.5, 0.5], ["O", "24e", 0.253, 0, 0]], "relaxed_in": "r²SCAN", "starting_structure": "a calculated one from the Alexandria database"}, "values": {"electronic_permittivity": 7.59, "refractive_index": 2.75, "principal_refractive_indices": [2.755, 2.755, 2.755], "birefringence": 0.0, "reflectance_below_the_gap": 0.218, "electronic_polarisability_Å3_per_formula_unit": 21.5, "electronic_permittivity_tensor": [[7.59, 0, 0], [0, 7.59, 0], [0, 0, 7.59]], "born_charges_e": [{"site": "Ba", "mean": 2.74}, {"site": "Cu", "mean": 3.86}, {"site": "Ta", "mean": 9.51}, {"site": "O", "mean": -3.14, "tensor": [[-5.77, 0, 0], [0, -1.83, 0], [0, 0, -1.83]]}]}, "ground_state": {"method": "r²SCAN", "program": "dft", "energy_above_hull_meV_per_atom": 36, "magnetic_order": "antiferromagnetic"}, "notes_on_the_results": {"notes": ["Where the gap without exact exchange is narrow or closed, as it is here, HSE06's electronic permittivity can be far off.", "The remaining notes are on the crystal's structure and ground state.", "Without a U, the gap in r²SCAN of a compound with moments on an open d shell can be several times too narrow."]}, "run_times": {"this_property": ["HSE06 single point (20 atoms, 32 k-points, spin-polarised): 36 s on 16 vCPUs (AMD EPYC).", "HSE06 DFPT permittivity and Born charges with their ground state (20 atoms, 32 k-points, further k-points of its own for the field's response, spin-polarised): 6.9 min on 32 vCPUs (AMD EPYC).", "Together these used 3.8 vCPU-hours."]}}